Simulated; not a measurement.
{"formula": "AgSbSeS", "space_group": "R3m", "property": "electronic permittivity and Born charges", "method": {"name": "HSE06 perturbation theory, with the ions held, on the structure from r²SCAN+rVV10", "program": "dft", "known_error": "In our tests of HSE06 on 19 crystals without moments, the electronic permittivity was typically 2% from the measured one, and at worst 35% too low."}, "notes": ["The indices and the reflectance, at normal incidence, hold well below the gap and above the vibrations, and the polarisability is by Clausius and Mossotti's relation. A single permittivity is a mean over directions, and the single index and the reflectance follow from the mean electronic permittivity. The principal indices are listed lowest first, and the birefringence is their spread.", "Tensors have x along a and y in the plane of a and b, and a Born tensor is that of the atom at its site's listed position, with a row for each direction of the field.", "The structure's stability wasn't tested in HSE06.", "The values leave out spin–orbit coupling.", "The remaining notes are on the crystal's structure and ground state.", "r²SCAN+rVV10 puts Cu's and Ag's filled d levels too high, so such a compound's gap is typically 0.6 to 1.1 eV too narrow, and can close.", "With spin–orbit coupling a gap in r²SCAN+rVV10 is usually too narrow, so it needn't be nearer the real one than the gap without."], "caution": "Some of these results are doubtful; see the notes after them.", "structure": {"cell": {"a": 4.585, "c": 17.434}, "sites": [["Ag", "3a", 0, 0, 0], ["Sb", "3a", 0, 0, 0.4993], ["Se", "3a", 0, 0, 0.3542], ["S", "3a", 0, 0, 0.8477]], "relaxed_in": "r²SCAN+rVV10", "starting_structure": "a calculated one from the Alexandria database"}, "values": {"electronic_permittivity": 9.16, "refractive_index": 3.03, "principal_refractive_indices": [2.607, 3.216, 3.216], "birefringence": 0.609, "reflectance_below_the_gap": 0.253, "electronic_polarisability_Å3_per_formula_unit": 18.5, "electronic_permittivity_tensor": [[10.3, 0, 0], [0, 10.3, 0], [0, 0, 6.8]], "born_charges_e": [{"site": "Ag", "mean": 1.13, "tensor": [[1.2, 0, 0], [0, 1.2, 0], [0, 0, 0.98]]}, {"site": "Sb", "mean": 3.52, "tensor": [[3.94, 0, 0], [0, 3.94, 0], [0, 0, 2.68]]}, {"site": "Se", "mean": -1.52, "tensor": [[-1.2, 0, 0], [0, -1.2, 0], [0, 0, -2.17]]}, {"site": "S", "mean": -3.13, "tensor": [[-3.94, 0, 0], [0, -3.94, 0], [0, 0, -1.5]]}]}, "ground_state": {"method": "r²SCAN+rVV10", "program": "dft", "energy_above_hull_meV_per_atom": 124, "magnetic_order": "none"}, "notes_on_the_results": {"notes": ["Where the gap without exact exchange is narrow or closed, as it is here, HSE06's electronic permittivity can be far off.", "The remaining notes are on the crystal's structure and ground state.", "In a separate calculation of its elastic constants at 0 K, a strain lowered the structure's energy, so it came out mechanically unstable. These values are for it undistorted.", "Another structure of this formula, one from the Materials Project in space group P4/mmm, lies 33 meV per atom below the crystal."]}, "run_times": {"this_property": ["HSE06 single point (4 atoms, 108 k-points): 10 s on 16 vCPUs (Intel Xeon).", "HSE06 DFPT permittivity and Born charges with their ground state (4 atoms, 108 k-points, 600-point k-mesh for the field's response in a reduced basis, 1,568-point k-mesh for the sum of the electric susceptibility, 3×3×3 k-mesh for the exact exchange in that response): 6.8 min on 32 vCPUs (Intel Xeon).", "Together these used 3.7 vCPU-hours."]}}